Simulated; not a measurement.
{"fragment": "Ir(cyclo[CCHCHCHCH])(C2H4)2", "formula": "IrC9H12", "face": "Ir(111)", "about": "Part of a network of reactions for the thermal atomic layer deposition of Ir on itself. The slab was cut from the crystal at rev-vdW-DF2's lattice (a = 3.859 Å), and is 11.1 Å thick, with its lowest 67% of atoms held. In rev-vdW-DF2's tests of this slab with Cl, CO and an adatom, a finer k-mesh than the energies' moved an energy of adsorption by up to 0.02 eV (1.0%), a wider cell (where the site was the same) by 0.05 eV (2.3%), and more held layers by 0.06 eV (2.9%), where the percentages are of those energies' mean size.", "method": "Plane-wave PAW DFT. rev-vdW-DF2 made the structures and vibrations, from starts that learned potentials proposed, and r²SCAN+rVV10, optB88-vdW and RPBE are single points on those structures. optB88-vdW is close kin to rev-vdW-DF2, so their agreement shows little, and RPBE has no dispersion, so it binds large fragments too weakly. A star marks what is adsorbed. Each fragment is alone in its cell on a clean face, where a film that grows is crowded and rough. Energies are electronic, with no zero-point energy unless they say so. The slab is Ir150, with its lowest 100 atoms held, in a cell of 1.61 nm² by 30 Å, with a dipole correction. Its k-mesh is 2×2 shifted for structures and 3×3 shifted for energies, which are extrapolated from a Gaussian smearing of 0.2 eV. Each energy had a search for lower electronic states. rev-vdW-DF2's also tested for a magnet, and the other methods have spin only where it found one. Free molecules and solids were relaxed in rev-vdW-DF2 too, in cells and meshes of their own, and each method has one cutoff for them and the slab. Atoms count as bonded within 1.22 times the sum of their covalent radii plus 0.1 Å, and hollows of different stacking aren't told apart. Wavenumbers are with the slab held still, so by the reduced mass the stretch of a bond to one of its atoms is too low, by up to about half where that atom is much the lighter.", "search": "The learned potential PET-MAD relaxed 112 starts, which were made by docking it at random sites. It then tried 96 changes to the lowest. Another learned potential relaxed 144 more starts. DFT relaxed 4 of the proposed structures.", "known_errors": ["Against 9 binding energies of H, O and small molecules on Ru, Rh and Ir, derived from measurements, the mean absolute error was 0.33 eV (29% of the mean size) in rev-vdW-DF2, 0.49 (43%) in r²SCAN+rVV10, 0.33 (29%) in optB88-vdW and 0.29 (25%) in RPBE. In rev-vdW-DF2, all of them were too strong. RPBE's error is mostly that of NH₃ and two alkanes, which it binds too weakly or not at all. In rev-vdW-DF2, 7 differences between them of over 0.2 eV (0.61 on average) were 25% off, and 100% had the right sign. So rev-vdW-DF2 missed our pass mark (0.2 eV and 25%, with differences under 50% off and 85% right in sign). Trends between faces are barely tested. No measured case had a halogen, a precursor or a large ligand, or was on Mo or a compound.", "In all 26 whole reactions that were checked against tabulated enthalpies (of metal halides, carbonyls and RuO₄), all four methods put the way from the gaseous precursor to the film too far uphill, by a mean 1.6 to 1.9 eV a molecule (47% to 57% of the mean size). Their spread doesn't show this error, and how it's shared among the steps is unknown.", "A random 75 early fragments were searched again, about three times as hard and from another seed. In rev-vdW-DF2 that found a state over 0.1 eV lower (3% of a mean formation energy) in 6 of them, by at most 0.8 eV. The larger ones among them had had about 50 to 65 starts on PET-MAD, where later ones have 112."], "first_starts_that_became_something_else_on_PET-MAD": {"IrH(cyclo[CCHCHCHCH])(CH2CH)(C2H4)*": 1, "Ir(cyclo[C(CH2CH2)CHCHCHCH])(C2H4)*": 1}, "formation_energy_eV": {"reaction": "Ir(solid) + 9 CH4(g) → Ir(cyclo[CCHCHCHCH])(C2H4)2* + 12 H2(g)", "rev-vdW-DF2": 7.52, "r²SCAN+rVV10": 8.16, "optB88-vdW": 7.58, "RPBE": 10.78, "range": "3.26 eV, 38% of their mean size (0.64 eV without RPBE)", "signs": "agree"}, "in_rev-vdW-DF2": {"bonded": "Ir to 3 Ir; C to 1 Ir (×5)", "bonds_to_the_slab_Å": {"Ir1–Ir(s)": [2.58, 2.65, 2.86], "C14–Ir(s)": [2.13], "C15–Ir(s)": [2.13], "C17–Ir(s)": [2.25], "C19–Ir(s)": [2.18], "C21–Ir(s)": [2.23]}, "own_bonds_Å": {"Ir1–C2": 2.16, "Ir1–C5": 2.18, "C2–C5": 1.42, "Ir1–C8": 2.21, "Ir1–C11": 2.21, "C8–C11": 1.41, "Ir1–C14": 2.04, "C14–C15": 1.5, "C15–C17": 1.49, "C17–C19": 1.44, "C14–C21": 1.45, "C19–C21": 1.48}, "bader_charge_e": 0.1, "bader_charges_e": {"Ir1": 0.43, "C2": -0.1, "C5": -0.09, "C8": -0.09, "C11": -0.09, "C14": -0.17, "C15": -0.08, "C17": -0.09, "C19": -0.08, "C21": -0.09}, "work_function_eV": {"clean": 5.75, "with_it": 4.68}, "d_band_centre_of_the_bonded_atoms_when_clean_eV": -2.13, "largest_move_of_a_slab_atom_Å": 0.26, "wavenumbers_cm-1": "54 69 85 118 126 132 156 164 202 266 274 296 344 349 385 387 455 458 477 588 634 709 735 749 776 802 809 820 826 870 873 905 910 938 940 947 953 970 972 991 1036 1126 1178 1182 1189 1204 1208 1260 1279 1344 1410 1424 1468 1487 3003 3014 3023 3032 3032 3079 3080 3088 3097 3098 3104 3121", "poses_and_their_eV_above_it_on_the_structures_mesh": [["Ir to 3 Ir; C to 1 Ir (×5)", 0.0], ["Ir to 3 Ir; C to 1 Ir (×5)", 0.02], ["Ir to 3 Ir; C to 1 Ir (×6)", 0.18], ["Ir to 3 Ir; C to 1 Ir (×6)", 0.23]], "structure_Å": "Ir1 0.00 0.00 2.18; C2 -1.79 0.13 3.38; H3 -1.66 0.81 4.23; H4 -2.65 0.35 2.75; C5 -1.30 -1.21 3.45; H6 -0.77 -1.55 4.34; H7 -1.79 -1.99 2.86; C8 0.75 1.78 3.26; H9 1.58 2.24 2.72; H10 -0.10 2.44 3.45; C11 0.97 0.64 4.06; H12 1.98 0.24 4.15; H13 0.32 0.43 4.91; C14 1.29 -1.58 2.19; C15 0.99 -3.05 2.12; H16 0.19 -3.46 2.74; C17 2.33 -3.72 2.19; H18 2.44 -4.74 2.55; C19 3.37 -2.73 2.25; H20 4.35 -2.91 2.69; C21 2.73 -1.40 2.26; H22 3.23 -0.53 2.67; Ir(s) -0.93 -1.02 0.00; Ir(s) 1.89 -0.94 0.25; Ir(s) 0.52 1.45 0.02; Ir(s) 0.48 -3.36 0.07; Ir(s) 3.26 -3.38 0.17"}, "notes_on_the_results": {"doubts": ["It has a ring that lies on the slab, and holds its Ir by only one carbon, so it's well on the way to splitting."]}, "run_times": ["a search for a fragment's poses with the learned potential PET-MAD (172 atoms): 2,112 s on 16 vCPUs (AMD EPYC).", "relaxations with a learned potential, and not DFT (172 atoms): 29 s on one shared H100.", "rev-vdW-DF2 relaxation of a slab, 5 runs (150 to 172 atoms): 177 to 1,261 s each on 16 vCPUs (AMD EPYC, Intel Xeon).", "a run of the DFT code that needed more memory, 2 runs (150 to 172 atoms): 260 to 370 s each on 16 vCPUs (AMD EPYC).", "rev-vdW-DF2 single point on a slab, with a search for lower electronic states, 2 runs (150 to 172 atoms): 962 to 1,053 s each on 32 vCPUs (AMD EPYC).", "r²SCAN+rVV10 single point on a slab, with a search for lower electronic states, 2 runs (150 to 172 atoms): 475 to 1,079 s each on 16 vCPUs (AMD EPYC).", "optB88-vdW single point on a slab, with a search for lower electronic states, 2 runs (150 to 172 atoms): 189 to 464 s each on 16 vCPUs (AMD EPYC).", "RPBE single point on a slab, with a search for lower electronic states, 2 runs (150 to 172 atoms): 123 to 333 s each on 16 vCPUs (AMD EPYC).", "rev-vdW-DF2 single point on a slab, with a search for lower electronic states (150 atoms): 111 s on 16 vCPUs (AMD EPYC).", "rev-vdW-DF2 force constants of an adsorbate by finite differences in the DFT code, 4 runs (172 atoms): 2,310 to 3,031 s each on 16 vCPUs (AMD EPYC)."]}